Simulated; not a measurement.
{"formula": "Na3Bi(AsO4)(BO3)", "space_group": "P2_1/m", "property": "Bader charges", "method": {"name": "r²SCAN, with Bader's analysis of the density", "program": "our DFT code", "known_error": "In our tests on over 100 crystals, our DFT code's and VASP's mean charges of an element differed by 0.01 e in the median, and by about 0.3 e at most, in perchlorates, where our DFT code's match a calculation with all the electrons."}, "notes": ["Sites are numbered by element in the order of the structure's list, and are given only where an element's atoms differ by 0.05 e or more.", "A Bader charge is not an oxidation state: in a salt it's usually smaller, and in an alloy it also counts how the atoms share the space.", "Our own script averages the atoms' charges, and gives any maximum of the density on a bond between two like atoms of a non-metal or metalloid to those atoms.", "The values leave out spin–orbit coupling.", "The remaining notes are on the crystal's structure and ground state.", "With spin–orbit coupling a gap in r²SCAN is usually too narrow, so it needn't be nearer the real one than the gap without."], "values": {"mean_charges_e": {"Na": 0.89, "Bi": 1.98, "B": 2.39, "As": 2.78, "O": -1.4}, "charges_of_unlike_sites_e": {"O1": -1.27, "O2": -1.54, "O3": -1.29, "O4": -1.65, "O5": -1.5, "O6": -1.29}, "mean_basin_volumes_Å3": {"Na": 9.1, "Bi": 19.1, "B": 1.9, "As": 8.0, "O": 17.7}}, "structure": {"cell": {"a": 5.288, "b": 7.174, "c": 9.511, "beta": 92.13}, "sites": [["Na", "2e", 0.2287, 0.25, 0.4399], ["Na", "4f", 0.2441, 0.5081, 0.7301], ["Bi", "2e", 0.7665, 0.25, 0.8475], ["B", "2e", 0.7377, 0.25, 0.5662], ["As", "2e", 0.2925, 0.25, 0.1039], ["O", "2e", 0.2018, 0.25, 0.9298], ["O", "2e", 0.5194, 0.25, 0.6454], ["O", "2e", 0.6089, 0.25, 0.1139], ["O", "2e", 0.7369, 0.25, 0.4261], ["O", "2e", 0.9652, 0.25, 0.6494], ["O", "4f", 0.1785, 0.0664, 0.1949]], "relaxed_in": "r²SCAN", "starting_structure": "a calculated one from the Materials Project"}, "ground_state": {"method": "r²SCAN", "program": "our DFT code", "energy_above_hull_meV_per_atom": 26, "magnetic_order": "none"}, "notes_on_the_results": {"notes": ["The remaining notes are on the crystal's structure and ground state.", "Without spin–orbit coupling, a wide gap in r²SCAN of an oxide of Bi is typically within about 10% of the measured edge of absorption."]}, "run_times": {"this_property": ["Our DFT code, r²SCAN single point with Bader charges (26 atoms, 112 k-points): 28 s on 16 vCPUs (Intel Xeon)."]}}